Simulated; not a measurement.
{"material": "amorphous Si₇₄Mg₁₈La₈ oxynitride with 27% N", "nominal_atomic_percent": {"La": 3.11, "Mg": 7.01, "N": 16.49, "O": 44.58, "Si": 28.81}, "how_its_cells_were_made": "The learned potential PET-MAD-S 1.6 cooled 6 melts of about 102 atoms (starting temperature 3600 to 4200 K) at 80 to 93 K/ps, with its pressure corrected to DFT's, to 45% of their starting temperature, and then to 300 K in a few ps. VASP, in r²SCAN+rVV10 without spin, then relaxed each glass's atoms and volume at 0 K. Springs kept the hot anions from pairing. So fast a quench leaves more disorder than a real glass has, and the composition may really crystallise or unmix.", "cell": "Number 3 of 6. One cell's values scatter about the glass's.", "atoms_in_the_cell": {"La": 4, "Mg": 7, "N": 16, "O": 45, "Si": 28}, "structure": {"method": "A learned potential's quench, last relaxed in r²SCAN+rVV10 by our DFT code.", "cubic_cell_side_angstrom": 10.759, "positions_angstrom": {"La": [[4.62, 9.98, 1.23], [9.55, 6.44, 4.25], [6.88, 6.88, 7.09], [3.05, 8.03, 9.02]], "Mg": [[9.62, 2.63, 3.32], [0.09, 0.92, 5.11], [9.47, 7.01, 10.39], [0.01, 5.46, 7.91], [10.49, 0.37, 8.48], [7.49, 9.74, 4.0], [4.24, 1.27, 8.97]], "N": [[3.82, 5.79, 2.47], [6.45, 4.91, 8.61], [8.41, 4.36, 2.99], [3.5, 2.95, 2.46], [2.01, 7.77, 3.38], [5.78, 2.49, 1.71], [3.47, 1.04, 6.14], [1.2, 4.48, 9.37], [1.14, 0.87, 6.99], [3.27, 7.88, 0.76], [8.58, 1.84, 1.72], [0.96, 1.78, 3.05], [4.13, 3.7, 10.29], [0.37, 8.01, 0.73], [1.8, 10.01, 1.52], [2.64, 9.11, 5.96]], "O": [[10.03, 10.65, 0.74], [9.79, 9.6, 7.26], [8.08, 8.05, 3.14], [7.76, 7.57, 9.16], [8.62, 3.44, 7.79], [5.06, 9.97, 5.08], [7.42, 3.11, 5.37], [7.43, 9.22, 5.99], [8.77, 1.24, 9.65], [5.23, 1.83, 4.33], [5.71, 4.28, 3.83], [9.15, 10.65, 4.8], [4.46, 7.54, 4.57], [3.72, 5.4, 8.62], [2.73, 5.75, 5.07], [7.54, 5.71, 5.09], [7.42, 10.03, 8.88], [3.35, 0.23, 3.41], [1.1, 4.35, 3.58], [5.36, 8.87, 9.98], [3.82, 1.2, 0.18], [0.64, 7.45, 8.03], [6.1, 1.62, 8.64], [8.42, 1.02, 6.98], [1.01, 10.21, 4.11], [9.19, 7.04, 6.63], [0.22, 8.18, 5.42], [0.26, 5.27, 5.92], [10.67, 2.36, 10.64], [5.19, 6.12, 10.73], [6.57, 0.04, 2.65], [6.66, 0.57, 0.19], [1.62, 3.76, 1.11], [5.76, 7.65, 1.9], [9.86, 2.58, 5.39], [0.85, 9.96, 9.56], [2.94, 2.73, 8.17], [3.29, 10.3, 8.34], [10.09, 4.78, 0.85], [2.06, 3.34, 5.77], [9.24, 5.46, 9.11], [7.85, 3.94, 10.69], [4.8, 8.07, 7.14], [8.09, 6.3, 1.14], [7.68, 8.78, 0.58]], "Si": [[10.37, 8.07, 6.97], [2.54, 10.55, 6.93], [7.0, 1.27, 1.66], [2.82, 4.08, 9.18], [7.38, 7.68, 1.74], [1.83, 8.19, 1.65], [7.26, 4.34, 4.28], [1.51, 4.7, 5.13], [0.51, 9.69, 0.34], [8.57, 2.58, 6.4], [0.46, 3.9, 0.02], [7.99, 4.41, 9.06], [4.45, 6.73, 1.3], [7.18, 0.79, 9.4], [5.03, 2.96, 3.18], [9.48, 1.37, 0.41], [2.32, 2.13, 6.76], [1.53, 8.77, 4.68], [4.26, 2.62, 0.87], [8.49, 4.66, 1.29], [5.1, 4.98, 9.58], [4.29, 0.61, 4.74], [1.76, 0.29, 2.87], [3.33, 6.6, 3.79], [8.58, 10.28, 6.28], [1.83, 3.2, 2.6], [6.97, 8.79, 9.83], [4.32, 8.64, 5.73]]}}, "density": {"method": "The volume that VASP's r²SCAN+rVV10 gave after the learned potential's quench.", "known_error": "It was 4% from the measured density (root mean square) in 45 oxide glasses and dense films.", "g_per_cm3": 3.27}, "thermal_conductivity": {"method": "Calculated by the harmonic theory of Allen and Feldman, in r²SCAN+rVV10 without spin, by our plane-wave PAW DFT code. That relaxed the cell's atoms again at its volume, to 0.003 eV/Å, and found its force constants by perturbation theory, at 500 eV and Γ. They were interpolated to 4×4×4 wavevectors, with the long-ranged forces of the Born charges. A mode's diffusivity sums its couplings to the others by the heat flux, and we gave that sum's delta function a Gaussian's standard deviation of 1.5 meV, which is four spacings of the lower half of the modes. The modes have Bose–Einstein statistics, and the structure is frozen at every temperature. Anharmonicity, the long free paths of sound waves, any electrons' heat and a film's interfaces are left out.", "known_error": "It usually reads low, and it failed its check on films. For about 55 bulk oxide glasses at room temperature, it gave a median 0.8 of the measured value, and 0.65 to 1.1 for eight in ten. About a quarter of those were measured as diffusivities, which we multiplied by our own heat capacities. For 19 oxide and nitride films the median was 0.8 too, but that range was 0.5 to 1.6, and it predicted the changes between one laboratory's films no better than assuming none. In–Zn and In–Ga–Zn oxides read 0.45 to 0.75, and no oxide of Hf or Zr could be checked. Other temperatures are nearly unchecked, and the cold values can be much lower still, as Si₃N₄'s was at 100 K.", "at_300_k_w_per_m_k": 0.929, "along_x_y_and_z_at_300_k_w_per_m_k": [0.877, 0.936, 0.975], "by_temperature_w_per_m_k": {"100 K": 0.42, "150 K": 0.616, "200 K": 0.755, "250 K": 0.855, "300 K": 0.929, "400 K": 1.03, "500 K": 1.09, "600 K": 1.13}}, "dielectric_response": {"method": "Perturbation theory in r²SCAN+rVV10 by our DFT code, on a shifted 2×2×2 mesh, with the ions' part from the harmonic modes at Γ. One soft mode can dominate that part in a cell.", "known_error": "These weren't themselves checked against measurements. In 356 oxide cells both constants were a median 2% above those of a method in VASP, whose static constant erred by about 25% against measured oxides. That one was 1.6 to 1.8 times too high for five of nine films with much La or Zr, and only 0.4 to 0.6 of the four highest measured constants, those of Nb₂O₅, SrTa₂O₆, LaLuO₃ and a bismuth borate.", "electronic_dielectric_constant": 3.07, "static_dielectric_constant": 9.05, "mean_born_charges_e": {"La": 3.99, "Mg": 2.12, "N": -2.17, "O": -1.87, "Si": 3.15}}, "run_times": ["r²SCAN+rVV10 relaxation, perturbation theory with a field and Allen–Feldman sums in our DFT code (100 atoms): 409 s on 16 vCPUs (AMD EPYC)."]}